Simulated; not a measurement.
{"formula": "Ho4Ir7Ge6", "space_group": "Im-3m", "property": "electric field gradients and quadrupole couplings", "method": {"name": "r²SCAN", "program": "our DFT code", "known_error": "These runs use's own PAW data, which differ from the ground state's."}, "notes": ["The gradients are for atoms at rest. Vzz is the tensor's principal value of largest size. A coupling is the size of eQVzz/h, for the isotope's tabulated quadrupole moment Q (Stone, IAEA, INDC(NDS)-0833, 2021). A site's number counts its element's sites in the structure's order.", "Spin–orbit coupling is left out, which can move the gradients at and beside Ir. In our tests it moved some heavy elements' by next to nothing, and Bi's in Bi₂Se₃ by over half.", "In our tests on five metals of lanthanides with 4f in the core, each relaxed in both codes, our DFT code's and VASP's gradients at atoms other than the lanthanide and Pt differed by up to a quarter, and small ones and their asymmetries by more.", "Any hyperfine field from the 4f moments of Ho is left out.", "The remaining notes are on the crystal's structure and ground state.", "Ho is calculated as trivalent, with its 4f electrons held in the core, so their moment and levels are left out. Its PAW file is pslibrary's, regenerated with an added f projector that was set by agreement with VASP.", "The ground state's values with spin–orbit coupling are our DFT code's without it, plus the changes that VASP finds in r²SCAN, since our DFT code can't add it with our PAW files that hold 4f electrons in the core."], "caution": "Some of these results are doubtful; see the notes after them.", "structure": {"cell": {"a": 8.326}, "sites": [["Ho", "8c", 0.25, 0.25, 0.25], ["Ir", "2a", 0, 0, 0], ["Ir", "12d", 0.25, 0, 0.5], ["Ge", "12e", 0.3187, 0, 0]], "relaxed_in": "r²SCAN", "starting_structure": "a calculated one from the Materials Project"}, "values": {"sites": {"Ho": {"Vzz_1e21_V_per_m2": null}, "Ir1": {"Vzz_1e21_V_per_m2": 0.0}, "Ir2": {"Vzz_1e21_V_per_m2": 3.56, "asymmetry": 0.0, "Vzz_axis": "along ⟨100⟩", "isotope": "191Ir", "quadrupole_coupling_size_MHz": 70.3, "highest_NQR_line_MHz": 35.1}, "Ge": {"Vzz_1e21_V_per_m2": 0.86, "asymmetry": 0.0, "isotope": "73Ge", "quadrupole_coupling_size_MHz": 4.09, "highest_NQR_line_MHz": 0.681}}}, "ground_state": {"method": "r²SCAN", "program": "our DFT code", "energy_above_hull_meV_per_atom": 0, "magnetic_order_without_4f_moments": "none"}, "notes_on_the_results": {"notes": ["In 10²¹ V/m², Vzz comes out as +32.8 (asymmetry 0.00) at Ho. That isn't given as a value, since the 4f electrons are frozen as a round shell, which leaves out their own gradient.", "By Löwdin's projections in our DFT code, Ir2's d orbitals hold 8.05 electrons, and dxy + dx²−y² − (dxz + dyz)/2 − dz² is +0.17, with z along the axis of Vzz. These counts move charge from anions to cations, so they compare only between sites with like neighbours, and to about 0.03 electron. A positive imbalance makes Vzz more positive, but uneven p orbitals, which aren't counted, often outweigh it.", "The gradient at Ir2 is less sure than the known error says.", "At Ge, a coarser mesh of k-points may change the gradient by up to a quarter, or by 0.04 × 10²¹ V/m² where it is small."]}, "run_times": {"this_property": ["Our DFT code, r²SCAN single point with electric field gradients (17 atoms, 9×9×9 k-mesh): 70 s on 4 vCPUs (Intel Xeon).", "Our DFT code, r²SCAN single point with electric field gradients on a coarser k-mesh as a check (17 atoms, 7×7×7 k-mesh): 41 s on 4 vCPUs (Intel Xeon).", "Our DFT code, r²SCAN single point (17 atoms, 7×7×7 k-mesh): 29 s on 4 vCPUs (AMD EPYC).", "Together these used 9.3 vCPU-minutes."]}}